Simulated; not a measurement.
{"formula": "K2Na2Sb2F10·3H2O", "space_group": "Cmcm", "property": "spin–orbit splittings at the band edges", "method": {"name": "r²SCAN with spin–orbit coupling", "program": "dft", "known_error": "In our tests on 11 semiconductors with no atom heavier than tellurium, r²SCAN's split-off energies were typically 5% under the measured ones (in Carrier and Wei, arXiv:cond-mat/0403409), while its gaps are usually too narrow, and its spin splittings have had only one test against measurement (Sakano et al., arXiv:1205.3005)."}, "notes": ["The bands, and so the gap, were made self-consistent with spin–orbit coupling, with no atom moved.", "The crystal has an inversion, which with time reversal keeps every level twofold, so no band's spins are split.", "Coordinates of k are in the reciprocal axes of the conventional cell.", "The remaining notes are on the crystal's structure and ground state.", "The gap in r²SCAN is typically 20 to 30% too narrow, by our tests."], "values": {"r²SCAN_gap_without_the_coupling_eV": 5.23, "r²SCAN_gap_with_the_coupling_eV": 5.2, "valence_top_at": "near k = (0, 1, 0.33)", "conduction_bottom_at": "zone-boundary point k = (0.5, 0.5, 0)", "valence_spin_splitting_meV": 0, "valence_spin_splitting_coefficient_α_eV_Å": 0, "conduction_spin_splitting_meV": 0, "conduction_spin_splitting_coefficient_α_eV_Å": 0}, "structure": {"cell": {"a": 8.488, "b": 8.591, "c": 17.304}, "sites": [["K", "8e", 0.2379, 0, 0], ["Na", "8f", 0, 0.2598, 0.1164], ["Sb", "8f", 0, 0.259, 0.6319], ["O", "4c", 0, 0.3223, 0.25], ["O", "8g", 0.2376, 0.0152, 0.25], ["H", "8g", 0.0923, 0.3906, 0.25], ["H", "16h", 0.169, 0.0268, 0.2056], ["F", "8f", 0, 0.0055, 0.6282], ["F", "8f", 0, 0.2149, 0.5185], ["F", "8f", 0, 0.4826, 0.5893], ["F", "16h", 0.2384, 0.2527, 0.6033]], "relaxed_in": "r²SCAN", "starting_structure": "a calculated one from the Materials Cloud three-dimensional crystals database, as copied in the data set Massive Atomic Diversity"}, "ground_state": {"method": "r²SCAN", "program": "dft", "energy_above_hull_meV_per_atom": 0, "magnetic_order": "none"}, "notes_on_the_results": {"notes": ["Without the coupling, neither edge is a threefold level that lies clear of the other bands, so no split-off energy is given."]}, "run_times": {"this_property": ["r²SCAN+SOC single point with band energies (50 atoms, 16 k-points, with a search for the band edges over many further k-points): 75 s on 16 vCPUs (Intel Xeon)."]}}